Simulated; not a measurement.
{"formula": "NaSnBrF2", "space_group": "P2_1/m", "property": "refractive index and optical absorption", "method": {"name": "r²SCAN by independent particles, moved to HSE06's gap, without excitons, local fields, phonons or spin–orbit coupling", "program": "dft", "known_error": "In our tests on 54 crystals with direct gaps over 1.2 eV, it missed the refractive index measured below the gap by 3% on average, while Abbe numbers were about a quarter too high, and absorption near the edge was often only half the measured."}, "notes": ["The onsets rest on HSE06's gap, which is too narrow in such halides, and leave out excitons, which lower a real edge and so take back part of that error. In our tests on five, that gap lay from 1.5 eV under the measured edge of absorption to 0.3 above it.", "Coordinates of k are in the reciprocal axes of the conventional cell.", "The remaining notes are on the crystal's structure and ground state.", "The gap of a halide in r²SCAN is typically 25 to 35% too narrow, by our tests."], "values": {"refractive_index_at_long_wavelengths": 1.86, "electronic_permittivity": 3.46, "refractive_index_at_589_nm": 1.92, "refractive_index_at_589_nm_by_polarisation": {"at 41° from a": 1.79, "along b": 1.96, "at 29° from c": 2.01}, "birefringence_at_long_wavelengths": 0.183, "birefringence_at_589_nm": 0.219, "abbe_number": 19, "onset_of_direct_absorption_at_1_per_μm_eV": 4.23, "onset_above_band_gap_eV": 0.09, "onset_of_direct_absorption_at_10_per_μm_eV": 4.51, "direct_absorption_at_589_nm_per_μm": 0, "efficiency_of_an_ideal_solar_cell_0.5_μm_thick_by_direct_absorption_percent": 0.0}, "structure": {"cell": {"a": 6.611, "b": 4.003, "c": 7.992, "beta": 101.88}, "sites": [["Na", "2e", 0.171, 0.25, 0.4152], ["Sn", "2e", 0.2061, 0.25, 0.8886], ["Br", "2e", 0.5822, 0.25, 0.3166], ["F", "2e", 0.9767, 0.25, 0.1105], ["F", "2e", 0.9994, 0.25, 0.6531]], "relaxed_in": "r²SCAN", "starting_structure": "a calculated one from the Alexandria database"}, "ground_state": {"method": "r²SCAN", "program": "dft", "energy_above_hull_meV_per_atom": 11, "magnetic_order": "none"}, "notes_on_the_results": {"notes": ["Every transition is moved up by 0.54 eV, which makes the least direct gap 4.21 eV, as in HSE06. The band gap in HSE06 is 4.14 eV, and without phonons nothing is absorbed between the two.", "The transition across r²SCAN's least direct gap, at a point near k = (0.22, 0, 0.35), is allowed: its Kane energy 2|p|²/m is 1.59 eV, as a mean over polarisations.", "Some polarisation reaches 1 per μm at 4.21 eV, and at 4.49 eV all of them do, a spread of 0.28 eV. The first polarisation lies at 31° from c and the last at 51° from c, 82° apart.", "Up to 11 eV, the mean ε₂, smoothed by 0.1 eV, has peaks of 3.9 at 5.0 eV and 5.6 at 6.3 eV."]}, "run_times": {"this_property": ["HSE06 single point with band energies (10 atoms, 30 k-points, bands at 10 k-points): 20 s on 16 vCPUs (Intel Xeon).", "r²SCAN single point with independent-particle optics (10 atoms, 80 k-points, 84 bands, k·p interpolation between the k-points): 1.7 min on 4 vCPUs (Intel Xeon).", "r²SCAN single point with independent-particle optics (10 atoms, 80 k-points, 1 k-point for the optics, 22 empty bands): 25 s on 4 vCPUs (Intel Xeon).", "Together these used 14 vCPU-minutes."]}}